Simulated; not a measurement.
{"formula": "Ba2Ni3Fe8Sb2O22", "space_group": "C2/m", "property": "Bader charges", "method": {"name": "r²SCAN+U (U = 2.4 eV on Ni and 2.5 eV on Fe), with Bader's analysis of the density", "program": "our DFT code", "known_error": "In our tests on over 100 crystals, our DFT code's and VASP's mean charges of an element differed by 0.01 e in the median, and by about 0.3 e at most, in perchlorates, where our DFT code's match a calculation with all the electrons."}, "notes": ["Sites are numbered by element in the order of the structure's list, and are given only where an element's atoms differ by 0.05 e or more.", "A Bader charge is not an oxidation state: in a salt it's usually smaller, and in an alloy it also counts how the atoms share the space.", "Our own script averages the atoms' charges, and gives any maximum of the density on a bond between two like atoms of a non-metal or metalloid to those atoms.", "The values leave out spin–orbit coupling.", "The remaining notes are on the crystal's structure and ground state.", "In our tests on oxides, the gap in r²SCAN with a U missed measured ones by 0.5 eV on average, and was about as often too wide as too narrow.", "r²SCAN+U can choose the wrong magnetic order, or give one to a crystal that really has none.", "With a U, an order of the d orbitals can distort a crystal far more than it really does."], "caution": "The crystal's structure or ground state is in some doubt; see the notes after the results.", "values": {"mean_charges_e": {"Ba": 1.63, "Ni": 1.31, "Fe": 1.9, "Sb": 3.02, "O": -1.29}, "charges_of_unlike_sites_e": {"Fe1": 1.92, "Fe2": 1.83, "Fe3": 1.92, "O1": -1.26, "O2": -1.27, "O3": -1.32, "O4": -1.3, "O5": -1.3, "O6": -1.27, "O7": -1.31, "O8": -1.3}, "mean_basin_volumes_Å3": {"Ba": 22.9, "Ni": 9.9, "Fe": 8.0, "Sb": 9.2, "O": 12.6}}, "structure": {"cell": {"a": 10.327, "b": 5.901, "c": 14.25, "beta": 90.11}, "sites": [["Ba", "4i", 0.3307, 0, 0.4256], ["Ni", "2a", 0, 0, 0], ["Ni", "4i", 0.0022, 0, 0.6226], ["Fe", "4i", 0.1669, 0, 0.1717], ["Fe", "4i", 0.333, 0, 0.9549], ["Fe", "8j", 0.084, 0.2508, 0.8285], ["Sb", "4i", 0.3336, 0, 0.6762], ["O", "4i", 0.0003, 0, 0.2394], ["O", "4i", 0.1587, 0, 0.9139], ["O", "4i", 0.1816, 0, 0.5938], ["O", "4i", 0.3329, 0, 0.0906], ["O", "4i", 0.4987, 0, 0.2462], ["O", "8j", 0.0789, 0.239, 0.0868], ["O", "8j", 0.0959, 0.2673, 0.4072], ["O", "8j", 0.2498, 0.2498, 0.7558]], "relaxed_in": "r²SCAN+U (U = 2.4 eV on Ni and 2.5 eV on Fe)", "starting_structure": "a calculated one from the Materials Project"}, "ground_state": {"method": "r²SCAN+U", "program": "our DFT code", "energy_above_hull_meV_per_atom": 42, "magnetic_order": "ferrimagnetic", "kind_of_order_is_decided_in_this_method": false}, "notes_on_the_results": {"notes": ["The remaining notes are on the crystal's structure and ground state.", "The crystal's relaxation began in space group P-3m1 with 37 atoms in the primitive cell, and didn't keep that symmetry.", "The magnetic order is undecided, since the lowest states are too close to rank with confidence.", "The gap depends on the order: in r²SCAN+U and on the same k-points, another state, with opposed spins and no net moment, has a gap that is 0.06 eV wider."]}, "run_times": {"this_property": ["Our DFT code, r²SCAN+U single point with Bader charges (37 atoms, 120 k-points, spin-polarised): 2.7 min on 16 vCPUs (AMD EPYC)."]}}